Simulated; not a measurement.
{"formula": "In", "space_group": "I4/mmm", "property": "sound speeds, the Debye temperature, and rough estimates of the thermal conductivity", "method": {"name": "Christoffel's equation for sound, starting from the crystal as relaxed in optB86b-vdW", "program": "VASP 6.6.1", "run_in": "optB86b-vdW", "by_quantity": ["Debye temperature, longitudinal speed of sound, transverse speed of sound: optB86b-vdW, from the elastic constants"], "in_general": "The elastic constants, from strained cells in the ground state's own method, give the speeds and the Debye temperature. Cahill's model gives the conductivity of a glass, and Slack's formula a rough one for the crystal, with no scattering calculated and the anharmonicity guessed from Poisson's ratio. In our test on 51 measured crystals, with r²SCAN's elastic constants, Slack's was typically off by a factor of 2.6, either way. The ground state's own program gives the stresses. Our own scripts fit the elastic constants to them, and apply the published formulas."}, "structure": {"cell": {"a": 3.192, "c": 5.207}, "sites": [["In", "2a", 0, 0, 0]], "relaxed_in": "optB86b-vdW", "starting_structure": "a measured one from the Crystallography Open Database"}, "values": {"longitudinal_sound_speed_of_a_polycrystal_in_km/s": 2.64, "shear_sound_speed_of_a_polycrystal_in_km/s": 1.04, "Debye_mean_of_the_sound_speeds_in_km/s": 1.13, "highest_sound_speed_in_any_direction_in_km/s": 3.04, "lowest_sound_speed_in_any_direction_in_km/s": 0.85, "acoustic_impedance_of_a_polycrystal_in_MRayl": 19.0, "Debye_temperature_from_the_elastic_constants_in_K": 113, "least_lattice_thermal_conductivity_at_300_K_by_Cahill's_model_in_W/(m_K)": 0.29, "lattice_thermal_conductivity_at_300_K_by_Slack's_formula_in_W/(m_K)": null}, "notes_on_the_results": {"notes": ["Sound, from the elastic constants by VASP's optB86b-vdW: in a polycrystal 2.64 km/s lengthwise and 1.04 in shear, from a bulk modulus of 39.6 GPa, a shear modulus of 7.8 GPa and a density of 7.19 g/cm³. Its acoustic impedance is 19.0 MRayl.", "The three waves' speeds in km/s are 3.04, 0.85 and 0.85 along a; 2.52, 0.85 and 0.85 along c. Over all directions they range from 0.85 to 3.04.", "Debye temperature: 113 K, from a mean speed of 1.13 km/s, which is over the single crystal's directions and weights the slowest waves most.", "Cahill's model gives 0.29 W/(m K) at 300 K for the conductivity that its lattice would have as a glass, which is roughly the least that it could have.", "In optB86b-vdW it is a metal, whose electrons carry and scatter heat, so Slack's estimate is left out."]}, "run_times": {"this_calculation": ["The learned potential PET-OMat, finite-difference Hessian to precondition DFT's relaxation, 4 runs (1 atom): 1 s each on 4 vCPUs (AMD EPYC), summing to 4 s.", "VASP, optB86b-vdW relaxation in a fixed cell for the elastic constants, 4 runs (1 atom, 26×26×26 k-mesh, 1 step): 81 s to 3.7 min each on 16 vCPUs (AMD EPYC), summing to 9.9 min.", "Together these used 2.6 vCPU-hours."]}}